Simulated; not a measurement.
{"material": "amorphous InTaO₄ on Si", "family": "amorphous insulators on silicon, germanium and other cubic channels", "design": {"channel": "Si", "host": "In", "guest": "Ta", "share": 0.5, "nitrogen": 0}, "what": "one cell of amorphous InTaO₄", "formula": "In18Ta18O72", "method": "Quenched from the melt with the learned potential PET-MAD, which also gave the vibrations, and relaxed with its cell in r²SCAN (our DFT code). The gap with vibrations is from one snapshot, so its difference from the gap at rest is noisy. A gap is at Γ. It passes over one filled level for every 20 anions, and up to as many empty ones that are spread over fewer than ten atoms. The optical permittivity is from r²SCAN in VASP.", "check_against_measurements": {"summary": "This method failed its check, against internal photoemission from one group on 12 channels and photoemission from seven groups on silicon. Between channels, a change in the insulator's conduction edge over the channel's valence edge was 0.68 eV off (root mean square), where 0.5 was allowed and predicting no change gives 0.70. A change of insulator was 0.69 eV off for electrons, against 0.64, and 0.87 for holes, against 0.92. Without silica, both were about twice as far off as predicting no change. Against internal photoemission, the conduction edges of insulators other than silica lay 0.5 eV too low on silicon, on average, and 0.5 eV too high on germanium. Barriers for holes were 0.7 eV too high on average, and Al₂O₃'s and HfO₂'s on silicon 0.9 to 2.3 eV too high. Nine of the alloy channels weren't compared, SiGe among them. The channel's gap, which the barrier for electrons subtracts, is unchecked, as are the density, the permittivity and the bonds.", "properties": {}}, "caveats": ["By our own rule, a cell is partly crystallised if its cations' strongest Bragg peak is over half a perfect crystal's. Glassy ones have 0.15 to 0.4 of it, and some lie between.", "The hybrid's gaps of these glasses can miss those of real films by about 2 eV either way. Silica's is 9.9 eV against a measured 8.9 (Afanas'ev and Stesmans, 2000)."], "quench_ps": 14.1, "partly_crystallised": false, "density_g_cm3": 7.398, "optical_permittivity_zz": 4.178, "gap_ev": {"r2scan": 3.279, "hse06": 4.324, "dielectric_dependent_pbe0": 4.968, "dielectric_dependent_pbe0_with_vibrations": 4.755}, "cations": {"In": {"anions_around": 5.5, "median_bond_angstrom": 2.155}, "Ta": {"anions_around": 5.944, "median_bond_angstrom": 1.987}}, "largest_force_left_ev_angstrom": 0.048, "structure_from_learned_potential": {"lattice_angstrom": [[11.438, 0.0, 0.0], [0.0, 11.438, 0.0], [0.0, 0.0, 11.438]], "sites_fractional": [["O", 0.2164, 0.8635, 0.59], ["O", 0.7026, 0.0843, 0.603], ["In", 0.2557, 0.2633, 0.734], ["O", 0.4417, 0.1238, 0.1355], ["O", 0.0926, 0.7671, 0.0564], ["O", 0.0325, 0.3371, 0.3837], ["O", 0.7403, 0.7095, 0.3059], ["O", 0.0065, 0.3585, 0.1565], ["O", 0.3512, 0.7816, 0.9761], ["Ta", 0.0832, 0.7692, 0.234], ["O", 0.6375, 0.1119, 0.0216], ["Ta", 0.2325, 0.4726, 0.5243], ["O", 0.6376, 0.6313, 0.8899], ["O", 0.5173, 0.9542, 0.651], ["O", 0.1789, 0.9174, 0.1979], ["O", 0.8424, 0.2337, 0.4174], ["O", 0.9444, 0.8603, 0.254], ["O", 0.1688, 0.526, 0.387], ["Ta", 0.1115, 0.0008, 0.616], ["O", 0.6109, 0.1177, 0.376], ["O", 0.8186, 0.7221, 0.0651], ["O", 0.3473, 0.4366, 0.1896], ["Ta", 0.4769, 0.1629, 0.943], ["In", 0.3687, 0.6054, 0.3081], ["Ta", 0.2917, 0.8644, 0.4292], ["In", 0.0098, 0.0092, 0.1479], ["O", 0.8147, 0.4194, 0.2719], ["O", 0.3768, 0.7847, 0.3178], ["Ta", 0.5217, 0.7252, 0.9457], ["O", 0.2254, 0.6494, 0.1985], ["Ta", 0.8623, 0.7516, 0.6672], ["Ta", 0.5243, 0.4652, 0.126], ["Ta", 0.8986, 0.282, 0.2573], ["In", 0.4722, 0.3184, 0.4245], ["In", 0.0555, 0.5085, 0.7679], ["O", 0.0246, 0.1628, 0.5426], ["O", 0.2599, 0.3134, 0.5602], ["O", 0.3863, 0.4833, 0.4525], ["O", 0.5837, 0.7638, 0.0954], ["In", 0.6383, 0.2541, 0.6718], ["O", 0.1513, 0.4856, 0.0369], ["O", 0.1242, 0.3489, 0.821], ["Ta", 0.7653, 0.8529, 0.3716], ["In", 0.1789, 0.7401, 0.7106], ["O", 0.66, 0.4287, 0.7317], ["O", 0.0604, 0.4294, 0.6001], ["O", 0.1427, 0.6457, 0.86], ["In", 0.7414, 0.4859, 0.893], ["In", 0.9716, 0.9692, 0.871], ["O", 0.7923, 0.6079, 0.6926], ["In", 0.2525, 0.6319, 0.0148], ["O", 0.399, 0.9994, 0.43], ["O", 0.491, 0.1926, 0.5651], ["In", 0.6179, 0.1359, 0.2024], ["O", 0.3947, 0.2581, 0.8373], ["O", 0.1728, 0.0107, 0.4526], ["O", 0.4479, 0.5774, 0.0166], ["O", 0.9371, 0.9789, 0.6288], ["Ta", 0.357, 0.2654, 0.1727], ["Ta", 0.7239, 0.8579, 0.072], ["O", 0.4741, 0.3178, 0.0368], ["O", 0.3103, 0.2379, 0.3331], ["O", 0.1511, 0.777, 0.3854], ["O", 0.5875, 0.1442, 0.8104], ["O", 0.7951, 0.194, 0.1578], ["O", 0.5984, 0.6394, 0.5573], ["Ta", 0.6916, 0.5108, 0.5879], ["In", 0.9703, 0.6892, 0.9544], ["O", 0.7576, 0.3064, 0.9144], ["O", 0.702, 0.9346, 0.2182], ["O", 0.8412, 0.0061, 0.409], ["O", 0.6175, 0.3811, 0.5182], ["O", 0.9605, 0.1903, 0.9905], ["Ta", 0.9353, 0.351, 0.5234], ["O", 0.5324, 0.3145, 0.2488], ["In", 0.1451, 0.1793, 0.39], ["In", 0.259, 0.9314, 0.0289], ["O", 0.8364, 0.4803, 0.5061], ["In", 0.6668, 0.9821, 0.7742], ["O", 0.2432, 0.5768, 0.6474], ["In", 0.1165, 0.4917, 0.2165], ["O", 0.0104, 0.6724, 0.6652], ["O", 0.7017, 0.825, 0.6848], ["O", 0.1012, 0.9036, 0.7601], ["O", 0.6824, 0.4876, 0.0773], ["Ta", 0.5382, 0.042, 0.4995], ["O", 0.6266, 0.8852, 0.4593], ["O", 0.9196, 0.5258, 0.8946], ["Ta", 0.8006, 0.1664, 0.9738], ["O", 0.8499, 0.786, 0.504], ["O", 0.8206, 0.0702, 0.8328], ["O", 0.8404, 0.2657, 0.6339], ["O", 0.4763, 0.7483, 0.7731], ["O", 0.1005, 0.0091, 0.989], ["O", 0.0178, 0.1441, 0.2622], ["O", 0.6353, 0.8794, 0.9258], ["In", 0.0927, 0.3164, 0.9963], ["O", 0.8926, 0.8058, 0.8296], ["O", 0.5358, 0.559, 0.2553], ["In", 0.8029, 0.5823, 0.1999], ["O", 0.3826, 0.0337, 0.937], ["O", 0.986, 0.6247, 0.224], ["O", 0.1964, 0.1019, 0.7011], ["Ta", 0.8582, 0.1008, 0.536], ["O", 0.3995, 0.777, 0.5359], ["O", 0.8535, 0.9726, 0.0355], ["Ta", 0.5342, 0.785, 0.6269], ["O", 0.2274, 0.2318, 0.0853]]}, "structure_after_r2scan": {"lattice_angstrom": [[10.905, 0.029, 0.041], [0.029, 11.524, 0.348], [0.041, 0.348, 11.577]], "sites_fractional": [["O", 0.2367, 0.8627, 0.5931], ["O", 0.7044, 0.0805, 0.6067], ["In", 0.2476, 0.2718, 0.7264], ["O", 0.4263, 0.1212, 0.1405], ["O", 0.0783, 0.7801, 0.0593], ["O", 0.0299, 0.3399, 0.3721], ["O", 0.7311, 0.7025, 0.3307], ["O", 0.9706, 0.3678, 0.1583], ["O", 0.3426, 0.7709, 0.963], ["Ta", 0.0753, 0.7694, 0.2329], ["O", 0.6341, 0.0825, 0.0222], ["Ta", 0.2453, 0.4973, 0.5238], ["O", 0.643, 0.6345, 0.8782], ["O", 0.5083, 0.9523, 0.6479], ["O", 0.1645, 0.9255, 0.1922], ["O", 0.841, 0.2341, 0.4262], ["O", 0.9298, 0.8507, 0.2739], ["O", 0.1411, 0.5369, 0.4057], ["Ta", 0.13, 0.9955, 0.6233], ["O", 0.6177, 0.1238, 0.3707], ["O", 0.8104, 0.7171, 0.0754], ["O", 0.3346, 0.4387, 0.1485], ["Ta", 0.4731, 0.1573, 0.9432], ["In", 0.4015, 0.6517, 0.2947], ["Ta", 0.2899, 0.8723, 0.4227], ["In", 0.0216, 0.0425, 0.126], ["O", 0.778, 0.4149, 0.2843], ["O", 0.3854, 0.8268, 0.2963], ["Ta", 0.5223, 0.7267, 0.9319], ["O", 0.2312, 0.6534, 0.2037], ["Ta", 0.8746, 0.7418, 0.6781], ["Ta", 0.5268, 0.4529, 0.1206], ["Ta", 0.8658, 0.2804, 0.2578], ["In", 0.4595, 0.3316, 0.4284], ["In", 0.0737, 0.5203, 0.7599], ["O", 0.0347, 0.1672, 0.5422], ["O", 0.3046, 0.3433, 0.5626], ["O", 0.3888, 0.5167, 0.4275], ["O", 0.5672, 0.7627, 0.0877], ["In", 0.6414, 0.2539, 0.6724], ["O", 0.107, 0.5123, 0.0592], ["O", 0.1353, 0.3613, 0.8336], ["Ta", 0.7805, 0.8436, 0.3778], ["In", 0.2399, 0.7465, 0.7411], ["O", 0.6539, 0.4258, 0.7276], ["O", 0.0805, 0.4129, 0.608], ["O", 0.1618, 0.6366, 0.8706], ["In", 0.7403, 0.4795, 0.8832], ["In", 0.978, 0.9428, 0.8769], ["O", 0.8072, 0.5947, 0.6969], ["In", 0.2662, 0.6048, 0.0297], ["O", 0.3947, 0.0136, 0.4269], ["O", 0.4995, 0.195, 0.5616], ["In", 0.607, 0.0948, 0.2026], ["O", 0.3866, 0.2537, 0.8396], ["O", 0.1619, 0.0029, 0.4505], ["O", 0.4558, 0.5719, 0.0029], ["O", 0.9496, 0.9756, 0.6379], ["Ta", 0.3452, 0.2673, 0.169], ["Ta", 0.7176, 0.8546, 0.0732], ["O", 0.4834, 0.3065, 0.0363], ["O", 0.2976, 0.2495, 0.3309], ["O", 0.1562, 0.7776, 0.3806], ["O", 0.5908, 0.1396, 0.8133], ["O", 0.7695, 0.1956, 0.1544], ["O", 0.6083, 0.6449, 0.5616], ["Ta", 0.6979, 0.5103, 0.5854], ["In", 0.9823, 0.6559, 0.9762], ["O", 0.7494, 0.2965, 0.9048], ["O", 0.69, 0.9212, 0.2201], ["O", 0.8451, 0.0043, 0.4181], ["O", 0.6128, 0.3962, 0.5126], ["O", 0.9546, 0.1899, 0.0048], ["Ta", 0.949, 0.3473, 0.5246], ["O", 0.5109, 0.3284, 0.2521], ["In", 0.1329, 0.1712, 0.3776], ["In", 0.2534, 0.914, 0.0259], ["O", 0.8516, 0.4811, 0.5069], ["In", 0.6678, 0.9785, 0.7689], ["O", 0.256, 0.5845, 0.6527], ["In", 0.0957, 0.4866, 0.2424], ["O", 0.0347, 0.6827, 0.6704], ["O", 0.7044, 0.8203, 0.6886], ["O", 0.1301, 0.9, 0.77], ["O", 0.689, 0.4747, 0.0643], ["Ta", 0.5398, 0.0481, 0.497], ["O", 0.629, 0.8902, 0.468], ["O", 0.9297, 0.5043, 0.8952], ["Ta", 0.7923, 0.1552, 0.9671], ["O", 0.859, 0.7817, 0.5143], ["O", 0.8291, 0.0623, 0.835], ["O", 0.843, 0.2655, 0.6353], ["O", 0.4526, 0.7464, 0.7589], ["O", 0.1103, 0.0194, 0.9702], ["O", 0.9962, 0.1442, 0.2607], ["O", 0.6376, 0.8706, 0.9176], ["In", 0.0621, 0.3444, 0.9994], ["O", 0.9017, 0.7835, 0.8399], ["O", 0.5503, 0.5642, 0.2316], ["In", 0.7727, 0.5816, 0.213], ["O", 0.3853, 0.0237, 0.9441], ["O", 0.9726, 0.6279, 0.2312], ["O", 0.2227, 0.1076, 0.6816], ["Ta", 0.864, 0.0962, 0.5368], ["O", 0.4092, 0.7695, 0.5106], ["O", 0.8565, 0.9657, 0.0407], ["Ta", 0.5387, 0.7902, 0.6142], ["O", 0.1999, 0.244, 0.0945]]}, "run_times": ["r²SCAN and HSE06 on the channel's crystal in our DFT code (8 atoms): 26 s on 16 vCPUs (Intel Xeon).", "melt, quench and vibrations of the glass with PET-MAD, 6 runs (108 atoms): 1,815 to 2,124 s each on 4 vCPUs (AMD EPYC).", "r²SCAN relaxation of the glass in our DFT code, 6 runs (108 atoms): 241 to 476 s each on 16 vCPUs (AMD EPYC).", "levels of the glass in our DFT code, once with HSE06 and twice with dielectric-dependent PBE0, 6 runs (108 atoms): 308 to 527 s each on 16 vCPUs (AMD EPYC, Intel Xeon).", "melt and quench of the insulator on the channel with PET-MAD, 10 runs (218 atoms): 458 to 1,276 s each on 16 vCPUs (AMD EPYC, Intel Xeon).", "r²SCAN relaxation of the stack in our DFT code, 10 runs (218 atoms): 118 to 453 s each on 16 vCPUs (AMD EPYC, Intel Xeon)."]}